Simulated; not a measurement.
{"formula": "BaPbZn2F8", "space_group": "I-4", "property": "refractive index and optical absorption", "method": {"name": "r²SCAN with spin–orbit coupling, by independent particles, with the shift that would give HSE06's gap without the coupling, and without excitons, local fields or phonons", "program": "dft", "known_error": "In our tests it missed 15 measured gaps of compounds of Tl, Pb or Bi by 0.4 eV on average, mostly too low, and eight refractive indices were 4% too high."}, "notes": ["Each transition is smeared by 0.1 eV, which limits how well an onset is placed.", "In our tests on five halides of Tl or Pb, HSE06's gap with the coupling was 0.4 to 1.0 eV narrower than the measured one.", "The remaining notes are on the crystal's structure and ground state.", "Without spin–orbit coupling, the gap in r²SCAN of a halide of Tl or Pb is typically about 10% too narrow.", "With spin–orbit coupling a gap in r²SCAN is usually too narrow, so it needn't be nearer the real one than the gap without."], "structure": {"cell": {"a": 5.583, "c": 12.128}, "sites": [["Ba", "2a", 0, 0, 0], ["Pb", "2c", 0, 0.5, 0.25], ["Zn", "2b", 0, 0, 0.5], ["Zn", "2d", 0, 0.5, 0.75], ["F", "8g", 0.1461, 0.2496, 0.4147], ["F", "8g", 0.1639, 0.7463, 0.83]], "relaxed_in": "r²SCAN", "starting_structure": "a calculated one from the Alexandria database"}, "values": {"refractive_index_at_long_wavelengths": 1.59, "electronic_permittivity": 2.52, "refractive_index_at_589_nm": 1.6, "birefringence_at_long_wavelengths": 0.0, "birefringence_at_589_nm": 0.0, "abbe_number": 49, "onset_of_direct_absorption_at_1_per_μm_eV": 6.22, "onset_above_band_gap_eV": 0.01, "onset_of_direct_absorption_at_10_per_μm_eV": 6.3, "direct_absorption_at_589_nm_per_μm": 0, "efficiency_of_an_ideal_solar_cell_0.5_μm_thick_by_direct_absorption_percent": 0.0}, "ground_state": {"method": "r²SCAN", "program": "dft", "energy_above_hull_meV_per_atom": 46, "magnetic_order": "none"}, "notes_on_the_results": {"notes": ["Every transition is moved up by 1.12 eV, which without the coupling would make the least direct gap 6.55 eV, as in HSE06. The coupling narrows r²SCAN's least direct gap by 0.33 eV, to 5.10 eV, which the shift makes 6.22 eV. It narrows r²SCAN's band gap by 0.34 eV, and the same change turns the 6.55 eV in HSE06 into 6.21 eV.", "All polarisations reach 1 per μm together, at 6.22 eV.", "Up to 13 eV, the mean ε₂, smoothed by 0.1 eV, has peaks of 2.4 at 6.5 eV, 2.7 at 7.6 eV, 1.9 at 8.6 eV and 1.6 at 10.8 eV.", "Without the coupling, by the same functional and shift, absorption would reach 1 per μm at 6.55 eV, which is at its band gap of 6.55 eV; the spread between polarisations would be 0.09 eV; the index at 589 nm would be 1.59; the Abbe number would be 54.0; a film's efficiency would be 0.0%."]}, "run_times": {"this_property": ["r²SCAN single point, 2 runs (12 atoms): 5 s (4×4×4 k-mesh) and 13 s (200 k-points) on 4 vCPUs (AMD EPYC).", "HSE06 single point with band energies (12 atoms, 32 k-points, bands at 2 k-points): 9 s on 16 vCPUs (AMD EPYC).", "r²SCAN+SOC single point with band energies (12 atoms, 4×4×4 k-mesh, with a search for the band edges over many further k-points): 17 s on 16 vCPUs (Intel Xeon).", "r²SCAN+SOC single point with independent-particle optics (12 atoms, 75 k-points, 4,800-point k-mesh for the optics, 194 bands): 5.4 min on 16 vCPUs (AMD EPYC).", "r²SCAN single point with independent-particle optics (12 atoms, 75 k-points, 4,800-point k-mesh for the optics, 97 bands): 1.9 min on 16 vCPUs (Intel Xeon).", "r²SCAN single point with independent-particle optics (12 atoms, 5×5×5 k-mesh, 97 bands, k·p interpolation between the k-points): 61 s on 4 vCPUs (AMD EPYC).", "Together these used 2.2 vCPU-hours."]}}